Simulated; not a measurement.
{"formula": "Pb2Cu(OH)2Br3", "space_group": "I4_1/acd", "property": "orbital make-up of the electronic states", "method": {"name": "r²SCAN+rVV10, with Löwdin's projections of the states", "program": "our DFT code", "known_error": "In our tests on 61 crystals, our DFT code and VASP agreed within 0.05 eV on a centre and 1 point on a share nine times in ten, but another choice of orbitals often changes a share by 10 to 60% of itself, and typically moves a centre by 0.1 eV, or by 0.3 for an early metal's d and 0.7 for a metal's p."}, "notes": ["Our DFT code projects the states on free atoms' orbitals, made orthogonal by Löwdin's method, and our own script averages over energy, so counts and shares are approximate.", "A shell's centre is the mean energy of the middle 80% of its filled states, over all its element's atoms, and its marks are the means around their 10% and 90% points. Its count includes its share of the bonds, so a formally empty shell has one too.", "What a shell has below the lowest energy that is counted, as in the 2s bands of N, O and F, is left out, so its count can be short.", "Energies are from the valence-band top, and states are counted down to −12 eV, or −17 for Pb 6s. A shell may have gaps between its marks, so its centre is a mean and needn't be a level. Weight in a distant band can pull a mark far out, and the centre too.", "The shares of the highest filled and the lowest empty state are means over any states that are degenerate with them. Those within 0.3 eV can differ, since a flatter band nearby can outweigh that state.", "The rest of the states lies in shells that aren't named, such as most elements' outer s, or in no orbital, as between the atoms. Most metals' empty p shells aren't projected on, so their neighbours' counts and shares take in part of that weight.", "These states are calculated without spin–orbit coupling, which would split Br 4p and Pb 6p.", "The remaining notes are on the crystal's structure and ground state.", "r²SCAN binds monovalent Cu in halides too weakly against divalent Cu and the metal, by 0.3 to 0.5 eV for each Cu atom in our tests against measurement. So it makes the real CuCl, CuBr and CuI unstable, and halides with less Cu too stable.", "r²SCAN+rVV10 puts Cu's and Ag's filled d levels too high, so such a compound's gap is typically 1 to 2 eV too narrow, and can close.", "With spin–orbit coupling a gap in r²SCAN+rVV10 is usually too narrow, so it needn't be nearer the real one than the gap without."], "caution": "The crystal's structure or ground state is in some doubt; see the notes after the results.", "structure": {"origin_choice": 2, "cell": {"a": 14.135, "c": 15.741}, "sites": [["Pb", "32g", 0.0966, 0.1517, 0.4578], ["Cu", "16f", 0.3352, 0.5852, 0.125], ["O", "32g", 0.0688, 0.182, 0.9418], ["H", "32g", 0.1079, 0.14, 0.2742], ["Br", "16e", 0.2254, 0, 0.25], ["Br", "32g", 0.0025, 0.047, 0.6228]], "relaxed_in": "r²SCAN+rVV10", "starting_structure": "a measured one from the Crystallography Open Database"}, "values": {"filled_shells": {"Pb 6s": {"electrons_per_atom": 1.9, "centre_eV": -7.11, "lower_mark_eV": -9.1, "upper_mark_eV": -2.2}, "Pb 6p": {"electrons_per_atom": 1.0, "centre_eV": -4.2, "lower_mark_eV": -6.2, "upper_mark_eV": -2.3}, "Cu 3d": {"electrons_per_atom": 9.8, "centre_eV": -0.93, "lower_mark_eV": -3.1, "upper_mark_eV": -0.3}, "O 2p": {"electrons_per_atom": 4.9, "centre_eV": -4.91, "lower_mark_eV": -8.6, "upper_mark_eV": -2.5}, "H 1s": {"electrons_per_atom": 0.3, "centre_eV": -7.18, "lower_mark_eV": -9.3, "upper_mark_eV": -5.9}, "Br 4p": {"electrons_per_atom": 5.5, "centre_eV": -3.24, "lower_mark_eV": -4.8, "upper_mark_eV": -1.4}}, "shares_within_0.3_eV_of_the_valence_band_top_percent": {"Cu 3d": 70, "Br 4p": 27, "Pb 6p": 1, "O 2p": 1, "the rest": 2}, "shares_within_0.3_eV_of_the_conduction_band_bottom_percent": {"Pb 6p": 75, "Br 4p": 6, "O 2p": 1, "Cu 3d": 1, "Pb 6s": 1, "the rest": 16}, "shares_of_the_highest_filled_state_percent": {"Cu 3d": 65, "Br 4p": 32, "O 2p": 1, "Pb 6s": 1, "the rest": 1}, "shares_of_the_lowest_empty_state_percent": {"Pb 6p": 73, "Br 4p": 6, "O 2p": 2, "the rest": 18}}, "ground_state": {"method": "r²SCAN+rVV10", "program": "our DFT code", "energy_above_hull_meV_per_atom": 3, "magnetic_order": "none"}, "notes_on_the_results": {"notes": ["The remaining notes are on the crystal's structure and ground state.", "The ground state's band edges weren't searched for again with spin–orbit coupling, so its gap with that may be too wide."]}, "run_times": {"this_property": ["Our DFT code, r²SCAN+rVV10 single point with density of states (80 atoms, 3×3×3 k-mesh, 6×6×6 k-mesh for the density of states): 8.0 min on 16 vCPUs (Intel Xeon)."]}}